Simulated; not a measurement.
{"formula": "La5GeS4", "space_group": "I4/m", "property": "orbital make-up of the electronic states", "method": {"name": "r²SCAN+rVV10, with Löwdin's projections of the states", "program": "our DFT code", "known_error": "In our tests on 61 crystals, our DFT code and VASP agreed within 0.05 eV on a centre and 1 point on a share nine times in ten, but another choice of orbitals often changes a share by 10 to 60% of itself, and typically moves a centre by 0.1 eV, or by 0.3 for an early metal's d and 0.7 for a metal's p."}, "notes": ["Our DFT code projects the states on free atoms' orbitals, made orthogonal by Löwdin's method, and our own script averages over energy, so counts and shares are approximate.", "A shell's centre is the mean energy of the middle 80% of its filled states, over all its element's atoms, and its marks are the means around their 10% and 90% points. Its count includes its share of the bonds, so a formally empty shell has one too.", "Energies are from the Fermi level, and states are counted down to −12 eV, or −17 for La 5d, Ge 4s, Ge 4p and S 3p. A shell may have gaps between its marks, so its centre is a mean and needn't be a level. Weight in a distant band can pull a mark far out, and the centre too.", "Densities of states are of both spins, and are converged to about 5%, except beside narrow peaks and in dips. Those at the Fermi level are averaged over about 0.1 eV, so beside a steep edge they take in its tail.", "The rest of the states lies in shells that aren't named, such as most elements' outer s, or in no orbital, as between the atoms. Most metals' empty p shells aren't projected on, so their neighbours' counts and shares take in part of that weight.", "The d shell of La is wide enough to take in part of the neighbours' states, so its weight in the filled states and at the Fermi level can be too high.", "The f shell of La is empty in the free atom, so its count is mixed in from other states, and its weight in the filled states and at the Fermi level depends much on the projection."], "structure": {"cell": {"a": 9.42, "c": 5.946}, "sites": [["La", "2a", 0, 0, 0], ["La", "8h", 0.1987, 0.399, 0], ["Ge", "2b", 0, 0, 0.5], ["S", "8h", 0.1018, 0.699, 0]], "relaxed_in": "r²SCAN+rVV10", "starting_structure": "a calculated one from the Alexandria database"}, "values": {"filled_shells": {"La 5d": {"electrons_per_atom": 2.0, "centre_eV": null, "lower_mark_eV": null, "upper_mark_eV": -0.4}, "La 4f": {"electrons_per_atom": 0.2, "centre_eV": -2.37, "lower_mark_eV": -4.8, "upper_mark_eV": -0.2}, "Ge 4s": {"electrons_per_atom": 1.3, "centre_eV": -7.86, "lower_mark_eV": -8.1, "upper_mark_eV": -7.0}, "Ge 4p": {"electrons_per_atom": 2.9, "centre_eV": -1.63, "lower_mark_eV": -2.3, "upper_mark_eV": -1.0}, "S 3p": {"electrons_per_atom": 4.5, "centre_eV": -4.47, "lower_mark_eV": -5.2, "upper_mark_eV": -3.9}}, "states_at_the_fermi_level_per_eV_per_atom": 0.44, "mean_states_per_eV_per_atom_in_ranges_from_the_fermi_level": {"−1.5 to 0 eV": 0.31, "−0.3 to 0 eV": 0.38, "0 to 0.3 eV": 0.49, "0 to 1.5 eV": 0.76}, "shares_at_the_fermi_level_percent": {"La 5d": 70, "La 4f": 15, "Ge 4p": 5, "S 3p": 5, "the rest": 5}, "states_at_the_fermi_level_per_eV_per_atom_of_its_element": {"La 5d": 0.61, "La 4f": 0.13, "Ge 4s": 0.003, "Ge 4p": 0.21, "S 3p": 0.052}}, "ground_state": {"method": "r²SCAN+rVV10", "program": "our DFT code", "energy_above_hull_meV_per_atom": 1, "magnetic_order": "none"}, "notes_on_the_results": {"notes": ["Part of La 5d lies far down, among the s bands, which pull its lower mark down to −8.9 eV, and can pull its centre too, which comes out at −3.17 eV, so neither is given as a value.", "Within 1.5 eV of the Fermi level the density of states, per eV and atom and averaged over about 0.1 eV, is highest (1.64) at the upper end of that range. Within 1.5 eV of the Fermi level it is lowest (0.098) at −1.10 eV."]}, "run_times": {"this_property": ["Our DFT code, r²SCAN+rVV10 single point with density of states (10 atoms, 7×7×7 k-mesh, 13×13×13 k-mesh for the density of states): 39 s on 16 vCPUs (AMD EPYC)."]}}